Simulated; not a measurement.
{"formula": "MnScInS3", "space_group": "Pnma", "property": "Bader charges", "method": {"name": "r²SCAN, with Bader's analysis of the density", "program": "our DFT code", "known_error": "In our tests on over 100 crystals, our DFT code's and VASP's mean charges of an element differed by 0.01 e in the median, and by about 0.3 e at most, in perchlorates, where our DFT code's match a calculation with all the electrons."}, "notes": ["Sites are numbered by element in the order of the structure's list, and are given only where an element's atoms differ by 0.05 e or more.", "A Bader charge is not an oxidation state: in a salt it's usually smaller, and in an alloy it also counts how the atoms share the space.", "Our own script averages the atoms' charges, and gives any maximum of the density on a bond between two like atoms of a non-metal or metalloid to those atoms.", "The remaining notes are on the crystal's structure and ground state.", "r²SCAN can choose the wrong magnetic order, or give one to a crystal that really has none."], "caution": "The crystal's structure or ground state is in some doubt; see the notes after the results.", "structure": {"cell": {"a": 8.94, "b": 3.739, "c": 15.248}, "sites": [["Mn", "4c", 0.2303, 0.25, 0.1369], ["Sc", "4c", 0.3436, 0.25, 0.4387], ["In", "4c", -0.0031, 0.25, 0.6644], ["S", "4c", 0.2067, 0.25, 0.2927], ["S", "4c", 0.3259, 0.25, 0.9894], ["S", "4c", 0.4569, 0.25, 0.6017]], "relaxed_in": "r²SCAN", "starting_structure": "a calculated one from the Open Quantum Materials Database"}, "values": {"mean_charges_e": {"Mn": 1.14, "Sc": 1.86, "In": 0.66, "S": -1.22}, "charges_of_unlike_sites_e": {"S1": -1.13, "S2": -1.2, "S3": -1.33}, "mean_basin_volumes_Å3": {"Mn": 12.8, "Sc": 10.2, "In": 24.2, "S": 26.7}}, "ground_state": {"method": "r²SCAN", "program": "our DFT code", "energy_above_hull_meV_per_atom": 79, "magnetic_order": "antiferromagnetic"}, "notes_on_the_results": {"notes": ["The remaining notes are on the crystal's structure and ground state.", "Without a U, the gap in r²SCAN of a compound with moments on an open d shell can be several times too narrow."]}, "run_times": {"this_property": ["Our DFT code, r²SCAN single point with Bader charges (48 atoms, 40 k-points, spin-polarised): 1.8 min on 16 vCPUs (Intel Xeon)."]}}